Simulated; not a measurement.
{"formula": "HgZnSe2", "space_group": "I-42d", "property": "point defect", "of": {"defect": "Zn on Hg's site"}, "method": {"name": "r²SCAN+rVV10 supercell at one k-point, searched from several starting structures in PBEsol, corrected for its size, and set against HSE06's band edges", "program": "VASP 6.6.1, with our DFT code for the band edges and the permittivity, and pydefect 0.10.1 for the correction"}, "notes": ["An electron that might trap itself beside it wasn't sought. Only the nearest neighbours are listed, so longer bonds may be left out."], "caution": "Some of these results are doubtful; see the notes after them.", "values": {"host_band_gap_eV": 1.0, "stable_charges": [0], "transition_levels": [], "formation_energy_with_fermi_level_at_valence_band_top_eV": {"0": 0.02}, "formation_energy_with_fermi_level_in_mid_gap_eV": 0.02, "growth_for_these_energies": {"favours_the_defect": "most", "chemical_potentials_from_elements_at_0_K_eV": {"Zn": -1.15, "Hg": 0.0}, "in_equilibrium_with": ["the phases into which the crystal would decompose, in its place", "solid HgSe from the Materials Project", "solid ZnSe from the Materials Project"]}}, "structure": {"cell": {"a": 5.914, "c": 11.631}, "sites": [["Hg", "4a", 0, 0, 0], ["Zn", "4b", 0, 0, 0.5], ["Se", "8d", 0.2815, 0.25, 0.125]], "relaxed_in": "r²SCAN+rVV10", "starting_structure": "a calculated one from the Alexandria database"}, "ground_state": {"method": "r²SCAN+rVV10", "program": "our DFT code", "energy_above_hull_meV_per_atom": 17, "magnetic_order": "none"}, "notes_on_the_results": {"notes": ["Charges from +2 to −2 were calculated, in a supercell of 48 atoms whose images lie 11.0 Å apart. There, at one mean-value k-point, away from Γ, VASP relaxed 17 defect structures with PBEsol, and then, with r²SCAN+rVV10, the best at each charge that the defect held. A relaxation stops, often at its first step in the second functional, once it is predicted to gain under 4 meV more in the first or 8 meV in the second, and that gain is counted. One that runs out of steps may have up to 50 meV left. The size correction (after Kumagai and Oba) uses a static permittivity of 14.5 to 17.3 by axis, from our DFT code's perturbation theory with r²SCAN. That functional gives this crystal a direct gap of only 0.48 eV, so the permittivity is a rough one, from a coarse k-mesh that avoids the points of high symmetry.", "Aligned by the mean electrostatic potential, HSE06's valence-band top lies 0.28 eV below r²SCAN+rVV10's, and its conduction-band bottom 0.29 eV above r²SCAN+rVV10's, whose gap is 0.44 eV with the supercell's settings. These values leave out spin–orbit coupling, which narrows the ground state's gap by 0.08 eV. Unless it is said below, a deep level stays put while those edges move, so its depth changes by that edge's shift.", "The defect is neutral at every Fermi level, with no level in the gap.", "At a charge of 0, it has 4 Se at 2.49 Å, where Hg had 4 Se at 2.66 Å.", "These energies put the crystal 17 meV per atom above its competing phases of other formulas, which is within the functional's error, so it is taken as level with them, which narrows the chemical potentials' range or fixes them.", "With the Fermi level at the valence-band top, the formation energy is 1.09 eV at a charge of +2. By these runs that charge is never stable, and in a larger cell the defect may not keep it.", "The remaining notes are on the crystal's structure and ground state.", "Only estimates put some other structures of this formula higher, so one may still be lower. They rest partly on a stored DFT result in our DFT code's r²SCAN, shifted by a fit to the scale of our DFT code's r²SCAN+rVV10, and partly on a structure that a learned potential relaxed, and DFT didn't.", "In r²SCAN+rVV10, a gap as narrow as this crystal's is often half the real one, or less."], "on_the_method": {"known_error": "This sort of defect wasn't checked systematically, but donors' levels deeper than 0.1 eV were 0.4 eV from measured ones on average, and anion vacancies' 0.6 eV; formation energies were 0.5 eV off for Schottky and Frenkel pairs, nearly all in halides, and a like calculation of neutral oxygen vacancies was 0.8 eV off."}}, "run_times": {"this_property": ["Our DFT code, r²SCAN single point, 2 runs (8 atoms): 8 s (75 k-points) and 15 s (200 k-points) on 4 vCPUs (AMD EPYC).", "Our DFT code, r²SCAN single point with band energies, 2 runs (8 atoms, 147 k-points): 8 s (bands at 3 k-points) and 23 s (bands at 70 k-points) on 4 vCPUs (AMD EPYC).", "Our DFT code, HSE06 single point (8 atoms, 75 k-points): 44 s on 16 vCPUs (Intel Xeon).", "Our DFT code, r²SCAN single point with band energies (8 atoms, 5×5×5 k-mesh, bands at 4 k-points): 14 s on 4 vCPUs (Intel Xeon).", "Our DFT code, r²SCAN DFPT permittivity and Born charges with their ground state (8 atoms, 75 k-points): 23 min on 4 vCPUs (Intel Xeon).", "Our DFT code, r²SCAN DFPT Γ-point phonons with their ground state (8 atoms, 75 k-points): 12 min on 16 vCPUs (Intel Xeon).", "pydefect, finite-size charge corrections, 14 runs: 2 to 3 s each on 4 vCPUs, summing to 29 s.", "Its runs, timed or not, include those on the perfect crystal, and any on an element, but not those behind its hull of competing phases."]}}